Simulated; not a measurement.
{"material": "CuAu(101) on C-ended W₂C(110) (ζ-Fe₂N structure)", "family": "metal films on conducting carbides and nitrides", "design": {"metal": "CuAu(101)", "substrate": "W2C(110):C"}, "interface": "CuAu(101) on C-ended W₂C(110) (ζ-Fe₂N structure)", "metal_structure": "L1₀", "model": "A clean film on a clean face, at 0 K. It is strained to a common cell with at least six of its atoms to a layer, and never to a smaller one or a multiple of that, even where the two lattices match, so it usually meets the face at many different sites. The work of adhesion is the work to part them, or twice the metal's surface energy if that is less. The contact angle follows from it by the Young–Dupré equation.", "method": "r²SCAN+rVV10 with PAW at 450 eV, in the DFT code. The learned potential PET-MAD searched for the face's reconstruction and the film's placing, and DFT relaxed the lowest that it found, with the ceramic's lower half held and the film's outer layers rigid. There is no dipole correction. Each material's crystal and surface energy, and an insulator's band edges, were calculated once beforehand, and aren't among this design's timed runs.", "check_against_measurements": {"summary": "The work of adhesion was compared with published wetting, mostly read at second hand (Samsonov 1980, Xiao 1996, Nicholas 1998, Frage 2002, and others). Nearly all is of liquid drops, whose works were divided by 0.78, the median ratio of the liquids' measured tensions to the calculated surface energies. Only six pairs on these crystals were scored, too few for a verdict. Changes between Ag, Cu, Co and Ni on TiN were 0.89 J/m² off, against 1.68 for predicting none. The one change of substrate was 2.7 J/m² off, against a single doubtful angle for Co on ZrN, so the least change is supported only for a change of metal. On TiN and TiC, Ag, Cu, Co and Sn came out 0.5 to 1.2 J/m² too high. Pairs that reacted in the laboratory or were disputed were left out, though some are allowed here, such as Co on TiC. The angle was not scored, and the height is unchecked. Those six are all on the rock salt structure. Two that were found later, Cu on Mo₂C and Ag on Ti₂SnC, were missed by 0.1 and 0.2 J/m². The second was calculated to wet fully, so its value is just twice silver's surface energy. The other structures are unchecked, as are films of Sb, Bi and compounds.", "properties": {"work of adhesion": {"bar": "missed, with an error in a change of 1.30 J/m² where at most 0.45 was allowed, on 4 independent changes where 8 were needed", "least_change_taken_as_resolved": "1.5 J/m²"}}}, "warnings": ["This face's ending names its highest atoms, or an ionic crystal's highest cation, which needn't make up its whole outer plane.", "The film is perfectly ordered, and none of its elements is let gather at a face. Its contact angle is only formal."], "work_of_adhesion_J_per_m2": 2.48, "work_to_part_J_per_m2": 2.48, "work_to_part_before_sides_relax_J_per_m2": 2.9, "work_to_part_by_PET_MAD_J_per_m2": 1.83, "given_back_as_sides_relax_J_per_m2": {"film": 0.22, "ceramic": 0.2}, "contact_angle_degrees": 40, "metal_surface_energy_J_per_m2": 1.41, "ceramic_surface_energy_mean_of_both_faces_J_per_m2": 3.34, "first_layer_above_highest_ceramic_atom_angstrom": 1.85, "first_layer_to_nearest_ceramic_atom": {"Au–W": {"least_angstrom": 2.66, "mean_angstrom": 2.86, "film_atoms": 9, "film_atoms_near_the_least": 7, "near_means_within_angstrom": 0.35}, "Au–C": {"least_angstrom": 2.17, "mean_angstrom": 2.79, "film_atoms": 9, "film_atoms_near_the_least": 3, "near_means_within_angstrom": 0.35}, "Cu–W": {"least_angstrom": 2.58, "mean_angstrom": 2.68, "film_atoms": 9, "film_atoms_near_the_least": 9, "near_means_within_angstrom": 0.35}, "Cu–C": {"least_angstrom": 2.02, "mean_angstrom": 2.38, "film_atoms": 9, "film_atoms_near_the_least": 6, "near_means_within_angstrom": 0.35}}, "in_the_top_angstrom_of_a_cell_of_the_bare_face": "4 C and 2 W", "area_angstrom2": 119.7, "film_principal_strains": [0.0593, -0.0274], "angle_as_laid_between_film_shortest_in_plane_bond_and_face_shortest_repeat_degrees": 40.2, "k_mesh": [3, 2, 1], "crystals": ["W₂C is indexed in Pbcn, with a = 4.710 Å, b = 6.064 Å, c = 5.195 Å, as DFT relaxed it. It started from the Materials Project's entry mp-2034, which PET-MAD relaxed first.", "CuAu is indexed in P4/mmm, with a = 2.845 Å, c = 3.533 Å, as DFT relaxed it. It started from the Crystallography Open Database's entry 9004223, which PET-MAD relaxed first."], "structure_relaxed_by_PET_MAD": {"cell_angstrom": [[7.679, -5.195, 0.0], [7.679, 10.39, 0.0], [0.0, 0.0, 29.86]], "elements": ["W", "W", "W", "W", "W", "W", "C", "C", "C", "C", "C", "C", "C", "C", "C", "C", "C", "C", "W", "W", "W", "W", "W", "W", "W", "W", "W", "W", "W", "W", "W", "W", "W", "W", "W", "W", "W", "W", "W", "W", "W", "W", "C", "C", "C", "C", "C", "C", "C", "C", "C", "C", "C", "C", "W", "W", "W", "W", "W", "W", "W", "W", "W", "W", "W", "W", "W", "W", "W", "W", "W", "W", "W", "W", "W", "W", "W", "W", "C", "C", "C", "C", "C", "C", "C", "C", "C", "C", "C", "C", "W", "W", "W", "W", "W", "W", "W", "W", "W", "W", "W", "W", "W", "W", "W", "W", "W", "W", "Cu", "Cu", "Cu", "Cu", "Cu", "Cu", "Cu", "Cu", "Cu", "Au", "Au", "Au", "Au", "Au", "Au", "Au", "Au", "Au", "Cu", "Cu", "Cu", "Cu", "Cu", "Cu", "Cu", "Cu", "Cu", "Au", "Au", "Au", "Au", "Au", "Au", "Au", "Au", "Au", "Cu", "Cu", "Cu", "Cu", "Cu", "Cu", "Cu", "Cu", "Cu", "Au", "Au", "Au", "Au", "Au", "Au", "Au", "Au", "Au", "Cu", "Cu", "Cu", "Cu", "Cu", "Cu", "Cu", "Cu", "Cu", "Au", "Au", "Au", "Au", "Au", "Au", "Au", "Au", "Au"], "positions_angstrom": [[2.941, 3.093, 15.563], [10.568, 3.102, 15.533], [2.964, -2.125, 15.531], [6.747, 4.69, 15.55], [14.469, 4.698, 15.543], [6.786, -0.486, 15.555], [8.721, -1.257, 15.64], [8.651, 3.9, 15.766], [8.757, 9.124, 15.724], [4.811, 3.913, 15.787], [12.551, 3.878, 15.826], [4.924, -1.378, 15.752], [3.667, 1.296, 14.854], [11.355, 1.314, 14.823], [11.356, 6.47, 14.831], [7.492, 1.316, 14.856], [7.512, 6.498, 14.891], [7.524, -3.893, 14.844], [1.757, 0.454, 14.686], [9.424, 0.494, 14.699], [9.43, 5.626, 14.705], [5.577, 2.159, 14.675], [5.59, 7.352, 14.726], [5.6, -3.08, 14.658], [4.382, 4.82, 13.873], [12.069, 4.784, 13.894], [4.403, -0.386, 13.875], [8.228, -2.222, 13.844], [8.211, 2.98, 13.862], [8.229, 8.167, 13.882], [3.212, 2.195, 12.907], [10.895, 2.197, 12.896], [10.893, 7.381, 12.9], [7.045, 0.406, 12.913], [7.053, 5.604, 12.923], [7.057, -4.8, 12.899], [9.7, -0.399, 12.021], [9.699, 4.792, 12.028], [2.023, -0.405, 12.038], [5.858, 3.004, 12.031], [13.542, 2.998, 12.037], [5.862, -2.199, 12.031], [3.951, 3.923, 11.979], [11.636, 3.923, 11.983], [3.955, -1.276, 11.984], [7.793, -1.316, 11.97], [7.791, 3.882, 11.975], [7.799, 9.061, 11.984], [6.625, 1.3, 11.041], [6.627, 6.492, 11.046], [6.627, -3.898, 11.038], [2.786, 1.299, 11.04], [10.465, 1.302, 11.034], [10.467, 6.493, 11.036], [4.701, 0.435, 11.038], [4.705, 5.631, 11.036], [12.383, 5.627, 11.034], [8.543, -3.032, 11.019], [8.539, 2.167, 11.024], [8.54, 7.357, 11.03], [7.377, 4.774, 10.085], [7.377, 9.969, 10.085], [7.377, -0.422, 10.085], [3.537, 3.019, 10.085], [11.216, 3.019, 10.085], [3.537, -2.176, 10.085], [6.082, 2.163, 9.182], [6.082, 7.358, 9.182], [6.082, -3.032, 9.182], [2.242, 0.434, 9.183], [9.921, 0.434, 9.183], [9.921, 5.629, 9.183], [4.942, 4.869, 8.243], [12.62, 4.869, 8.243], [4.942, -0.327, 8.243], [8.781, -2.272, 8.242], [8.781, 2.923, 8.242], [8.781, 8.118, 8.242], [6.859, 3.91, 8.284], [6.859, 9.105, 8.284], [6.859, -1.285, 8.284], [3.019, 3.883, 8.284], [10.698, 3.883, 8.284], [3.019, -1.313, 8.284], [3.2, 1.137, 5.502], [10.879, 1.137, 5.502], [10.879, 6.332, 5.502], [7.039, 1.46, 5.5], [7.039, 6.655, 5.5], [7.039, -3.735, 5.5], [7.689, 0.428, 7.279], [7.689, 5.623, 7.279], [7.689, -4.768, 7.279], [3.85, 2.17, 7.279], [11.529, 2.17, 7.279], [11.529, 7.365, 7.279], [10.107, -0.471, 6.526], [10.107, 4.724, 6.526], [2.428, -0.471, 6.526], [6.268, 3.07, 6.526], [6.268, 8.265, 6.526], [6.268, -2.126, 6.526], [9.094, -3.071, 5.757], [9.094, 2.124, 5.757], [9.094, 7.319, 5.757], [5.256, 0.473, 5.756], [5.256, 5.668, 5.756], [12.934, 5.668, 5.756], [21.218, 2.787, 17.391], [17.167, 4.321, 17.596], [28.182, 10.459, 17.555], [22.535, 5.92, 17.859], [18.028, 6.906, 17.786], [23.322, 8.635, 17.663], [26.81, 4.604, 17.639], [23.982, 11.669, 17.235], [27.576, 7.812, 17.565], [24.004, 3.747, 17.814], [19.836, 4.997, 17.762], [23.007, 0.99, 17.878], [25.119, 6.606, 17.642], [20.765, 7.746, 17.633], [25.673, 9.761, 17.932], [21.506, 10.94, 17.94], [26.399, 12.475, 18.006], [22.412, 13.656, 17.961], [23.52, 2.439, 20.023], [19.248, 3.654, 20.011], [30.312, 9.968, 20.055], [24.334, 5.371, 19.938], [20.075, 6.486, 19.917], [25.159, 8.16, 19.941], [20.896, 9.348, 19.947], [26.066, 11.08, 20.125], [21.779, 12.291, 20.095], [21.8, 4.412, 19.905], [17.5, 5.586, 19.932], [20.903, 1.595, 19.869], [22.609, 7.413, 19.959], [26.033, 3.34, 19.918], [23.491, 10.259, 19.912], [26.923, 6.207, 19.86], [24.337, 13.109, 19.948], [27.727, 9.087, 19.941], [21.057, 3.118, 22.144], [16.791, 4.273, 22.144], [27.882, 10.622, 22.144], [21.91, 6.005, 22.144], [25.323, 1.964, 22.144], [22.763, 8.891, 22.144], [26.176, 4.85, 22.144], [23.616, 11.777, 22.144], [27.029, 7.736, 22.144], [23.616, 3.984, 22.144], [19.35, 5.139, 22.144], [22.763, 1.098, 22.144], [24.47, 6.87, 22.144], [20.204, 8.025, 22.144], [25.323, 9.757, 22.144], [21.057, 10.911, 22.144], [26.176, 12.643, 22.144], [29.589, 8.602, 22.144], [22.735, 2.664, 24.36], [18.469, 3.819, 24.36], [29.561, 10.168, 24.36], [23.588, 5.55, 24.36], [19.322, 6.705, 24.36], [24.442, 8.437, 24.36], [20.176, 9.591, 24.36], [25.295, 11.323, 24.36], [28.708, 7.282, 24.36], [21.029, 4.685, 24.36], [24.442, 0.644, 24.36], [20.176, 1.798, 24.36], [21.882, 7.571, 24.36], [25.295, 3.53, 24.36], [22.735, 10.457, 24.36], [26.148, 6.416, 24.36], [23.588, 13.343, 24.36], [27.001, 9.302, 24.36]]}, "structure_relaxed_by_DFT": {"cell_angstrom": [[7.679, -5.195, 0.0], [7.679, 10.39, 0.0], [0.0, 0.0, 29.86]], "elements": ["W", "W", "W", "W", "W", "W", "C", "C", "C", "C", "C", "C", "C", "C", "C", "C", "C", "C", "W", "W", "W", "W", "W", "W", "W", "W", "W", "W", "W", "W", "W", "W", "W", "W", "W", "W", "W", "W", "W", "W", "W", "W", "C", "C", "C", "C", "C", "C", "C", "C", "C", "C", "C", "C", "W", "W", "W", "W", "W", "W", "W", "W", "W", "W", "W", "W", "W", "W", "W", "W", "W", "W", "W", "W", "W", "W", "W", "W", "C", "C", "C", "C", "C", "C", "C", "C", "C", "C", "C", "C", "W", "W", "W", "W", "W", "W", "W", "W", "W", "W", "W", "W", "W", "W", "W", "W", "W", "W", "Cu", "Cu", "Cu", "Cu", "Cu", "Cu", "Cu", "Cu", "Cu", "Au", "Au", "Au", "Au", "Au", "Au", "Au", "Au", "Au", "Cu", "Cu", "Cu", "Cu", "Cu", "Cu", "Cu", "Cu", "Cu", "Au", "Au", "Au", "Au", "Au", "Au", "Au", "Au", "Au", "Cu", "Cu", "Cu", "Cu", "Cu", "Cu", "Cu", "Cu", "Cu", "Au", "Au", "Au", "Au", "Au", "Au", "Au", "Au", "Au", "Cu", "Cu", "Cu", "Cu", "Cu", "Cu", "Cu", "Cu", "Cu", "Au", "Au", "Au", "Au", "Au", "Au", "Au", "Au", "Au"], "positions_angstrom": [[2.992, 3.074, 15.564], [10.611, 3.106, 15.515], [3.017, -2.126, 15.525], [6.786, 4.701, 15.535], [14.531, 4.692, 15.545], [6.845, -0.48, 15.559], [8.761, -1.262, 15.616], [8.686, 3.914, 15.749], [8.805, 9.119, 15.699], [4.848, 3.915, 15.793], [12.593, 3.877, 15.817], [4.965, -1.371, 15.755], [3.693, 1.291, 14.824], [11.381, 1.312, 14.796], [11.38, 6.474, 14.806], [7.518, 1.318, 14.849], [7.52, 6.5, 14.846], [7.55, -3.899, 14.821], [1.769, 0.432, 14.629], [9.439, 0.486, 14.679], [9.432, 5.615, 14.667], [5.583, 2.174, 14.638], [5.586, 7.375, 14.66], [5.614, -3.063, 14.616], [4.415, 4.818, 13.83], [12.1, 4.797, 13.848], [4.446, -0.388, 13.839], [8.27, -2.235, 13.811], [8.242, 2.971, 13.83], [8.268, 8.161, 13.837], [3.248, 2.183, 12.888], [10.93, 2.186, 12.874], [10.935, 7.373, 12.88], [7.1, 0.418, 12.894], [7.087, 5.618, 12.893], [7.095, -4.787, 12.875], [9.715, -0.405, 12.004], [9.71, 4.78, 12.003], [2.039, -0.411, 12.01], [5.874, 3.012, 11.999], [13.554, 3.011, 12.011], [5.88, -2.185, 11.999], [3.959, 3.919, 11.954], [11.643, 3.924, 11.959], [3.966, -1.276, 11.961], [7.805, -1.318, 11.946], [7.796, 3.878, 11.952], [7.809, 9.06, 11.955], [6.633, 1.298, 11.034], [6.632, 6.496, 11.031], [6.635, -3.9, 11.027], [2.796, 1.296, 11.03], [10.473, 1.298, 11.027], [10.473, 6.49, 11.03], [4.712, 0.434, 11.027], [4.709, 5.632, 11.025], [12.388, 5.629, 11.021], [8.549, -3.04, 11.013], [8.546, 2.158, 11.025], [8.548, 7.349, 11.022], [7.377, 4.774, 10.085], [7.377, 9.969, 10.085], [7.377, -0.422, 10.085], [3.537, 3.019, 10.085], [11.216, 3.019, 10.085], [3.537, -2.176, 10.085], [6.082, 2.163, 9.182], [6.082, 7.358, 9.182], [6.082, -3.032, 9.182], [2.242, 0.434, 9.183], [9.921, 0.434, 9.183], [9.921, 5.629, 9.183], [4.942, 4.869, 8.243], [12.62, 4.869, 8.243], [4.942, -0.327, 8.243], [8.781, -2.272, 8.242], [8.781, 2.923, 8.242], [8.781, 8.118, 8.242], [6.859, 3.91, 8.284], [6.859, 9.105, 8.284], [6.859, -1.285, 8.284], [3.019, 3.883, 8.284], [10.698, 3.883, 8.284], [3.019, -1.313, 8.284], [3.2, 1.137, 5.502], [10.879, 1.137, 5.502], [10.879, 6.332, 5.502], [7.039, 1.46, 5.5], [7.039, 6.655, 5.5], [7.039, -3.735, 5.5], [7.689, 0.428, 7.279], [7.689, 5.623, 7.279], [7.689, -4.768, 7.279], [3.85, 2.17, 7.279], [11.529, 2.17, 7.279], [11.529, 7.365, 7.279], [10.107, -0.471, 6.526], [10.107, 4.724, 6.526], [2.428, -0.471, 6.526], [6.268, 3.07, 6.526], [6.268, 8.265, 6.526], [6.268, -2.126, 6.526], [9.094, -3.071, 5.757], [9.094, 2.124, 5.757], [9.094, 7.319, 5.757], [5.256, 0.473, 5.756], [5.256, 5.668, 5.756], [12.934, 5.668, 5.756], [21.228, 2.743, 17.33], [17.188, 4.315, 17.556], [28.183, 10.478, 17.469], [22.586, 5.907, 17.822], [18.052, 6.889, 17.724], [23.347, 8.584, 17.596], [26.913, 4.606, 17.578], [24.039, 11.684, 17.247], [27.626, 7.798, 17.492], [24.045, 3.743, 17.771], [19.819, 4.965, 17.704], [23.055, 0.999, 17.821], [25.156, 6.567, 17.576], [20.79, 7.68, 17.569], [25.699, 9.722, 17.903], [21.566, 10.956, 17.908], [26.43, 12.464, 17.975], [22.445, 13.684, 17.931], [23.572, 2.42, 19.969], [19.31, 3.644, 19.959], [30.38, 9.968, 20.0], [24.377, 5.376, 19.879], [20.121, 6.476, 19.849], [25.205, 8.127, 19.882], [20.926, 9.325, 19.865], [26.12, 11.056, 20.061], [21.85, 12.28, 20.042], [21.841, 4.386, 19.806], [17.546, 5.577, 19.875], [20.943, 1.576, 19.808], [22.632, 7.405, 19.896], [26.067, 3.342, 19.823], [23.532, 10.229, 19.836], [26.973, 6.203, 19.778], [24.388, 13.101, 19.881], [27.786, 9.068, 19.859], [21.029, 3.126, 22.049], [16.763, 4.28, 22.049], [27.855, 10.63, 22.049], [21.883, 6.012, 22.049], [25.295, 1.971, 22.049], [22.736, 8.898, 22.049], [26.149, 4.858, 22.049], [23.589, 11.784, 22.049], [27.002, 7.744, 22.049], [23.589, 3.992, 22.049], [19.323, 5.146, 22.049], [22.736, 1.106, 22.049], [24.442, 6.878, 22.049], [20.176, 8.033, 22.049], [25.295, 9.764, 22.049], [21.029, 10.919, 22.049], [26.149, 12.65, 22.049], [29.561, 8.61, 22.049], [22.708, 2.672, 24.265], [18.442, 3.826, 24.265], [29.533, 10.176, 24.265], [23.561, 5.558, 24.265], [19.295, 6.712, 24.265], [24.414, 8.444, 24.265], [20.148, 9.599, 24.265], [25.267, 11.33, 24.265], [28.68, 7.29, 24.265], [21.001, 4.692, 24.265], [24.414, 0.651, 24.265], [20.148, 1.806, 24.265], [21.855, 7.578, 24.265], [25.267, 3.538, 24.265], [22.708, 10.464, 24.265], [26.121, 6.424, 24.265], [23.561, 13.351, 24.265], [26.974, 9.31, 24.265]]}, "run_times": ["search of a film's placings with PET-MAD (180 atoms): 179 s on 16 vCPUs (AMD EPYC).", "r²SCAN+rVV10 relaxation of a slab, 5 runs (72 to 180 atoms): 116 to 1,049 s each on 16 vCPUs (AMD EPYC, Intel Xeon)."]}